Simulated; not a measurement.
{"formula": "SrNH", "space_group": "Pnma", "property": "band gap", "method": {"name": "HSE06, without phonons or spin–orbit coupling, but for the values that name the coupling", "program": "dft", "known_error": "In our tests on 150 semiconductors to which it gave 1 to 4 eV, HSE06 missed the measured gap by 0.3 eV on average, and was up to about 1 eV too narrow in ionic ones."}, "notes": ["HSE06's band edges were sought on its k-mesh, at points where the ground state's bands lie at or near their edges, and where its own levels pointed to a narrower gap. So a place that symmetry doesn't fix is usually taken from those bands, and is only rough.", "Coordinates of k are in the reciprocal axes of the conventional cell."], "caution": "The crystal's structure or ground state is in some doubt; see the notes after the results.", "structure": {"cell": {"a": 7.535, "b": 3.945, "c": 5.6}, "sites": [["Sr", "4c", 0.1472, 0.25, 0.1918], ["N", "4c", 0.1156, 0.25, 0.7371], ["H", "4c", 0.018, 0.25, 0.6084]], "relaxed_in": "r²SCAN", "starting_structure": "a calculated one from the Materials Project"}, "values": {"band_gap_eV": 3.17, "gap_type": "indirect, but nearly direct", "valence_top_at": "Γ", "conduction_bottom_at": "near k = (0, 0.46, 0)", "least_direct_gap_eV": 3.19, "least_direct_gap_at": "Γ", "band_gap_with_spin_orbit_eV": 3.17}, "ground_state": {"method": "r²SCAN", "program": "dft", "energy_above_hull_meV_per_atom": 0, "band_gap_eV": 2.41, "magnetic_order": "none"}, "notes_on_the_results": {"notes": ["Spin–orbit coupling doesn't change the gap in r²SCAN on this structure, and so is taken not to change HSE06's.", "The remaining notes are on the crystal's structure and ground state.", "Learned potentials relaxed some other structures of this formula and put them higher, and DFT didn't calculate them, so one may still be lower."]}, "run_times": {"this_property": ["HSE06 single point with band energies (12 atoms, 64 k-points, bands at 1 k-point): 13 s on 16 vCPUs (AMD EPYC).", "r²SCAN+SOC single point with band energies (12 atoms, 48 k-points, with a search for the band edges over many further k-points): 9 s on 16 vCPUs (AMD EPYC).", "Together these used 5.9 vCPU-minutes.", "Of these, the runs added for a study of the band edges with spin–orbit coupling (methods run: r²SCAN+SOC) used 2.4 vCPU-minutes.", "A calculation may also rest on runs that weren't added for it."]}}